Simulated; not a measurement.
{"property": "adsorption energy", "adsorbate": "AlEt3", "adsorbate_name": "triethylaluminium", "adsorbate_formula": "C6H15Al", "surface": "amorphous SiO₂ with 4.1 OH per nm²", "series": ["Adsorption of compounds of Al on amorphous SiO₂ with 4.1 OH per nm², changing the ligands", "Adsorption of AlEt3 on hydroxylated amorphous oxides, changing the oxide", "Adsorption of AlEt3 on hydroxylated SiO₂, changing its form and face", "Adsorption of AlEt3 on the metals, nitrides and oxides that meet in selective deposition, changing the surface", "Adsorption of AlEt3 on amorphous SiO₂, changing how the surface is ended"], "definition": "The energy of the slab with one adsorbate, less those of the relaxed clean slab and the free adsorbate, so that a negative one means binding. It has no zero-point, thermal or spin–orbit term.", "method": "Plane-wave PAW DFT, with a dipole correction and Gaussian smearing of 0.01 eV, extrapolated to none. r²SCAN+rVV10 relaxed the slabs at a cutoff of 570 eV with the Γ point. rev-vdW-DF2, RPBE-D3, HSE06-D3 and ωB97M-V are self-consistent single points on those structures, at 510 eV (570 for ωB97M-V). D3 is the dftd3 library's, with zero damping for RPBE and Becke–Johnson damping for HSE06. The free adsorbate is in a box, at Γ, relaxed from a conformer that the learned potential OrbMol chose. The DFT code's cutoffs are the middle of a smooth edge, and its single points have its search for lower electronic states. The slab's runs have no spin, and that with the adsorbate was tested for a magnetic state.", "slab": "The slab was cut from a glass that the learned potential PET-MAD-S 1.6 quenched from the melt, and that r²SCAN+rVV10 relaxed to zero stress. Its lower part is held, and the cut bonds there are capped with H or OH. That potential chose which silanols to condense, and annealed the top, and r²SCAN+rVV10 then chose among several forms. Its cell has 60 O, 29 Si and 12 H, and one adsorbate on one side, which is 0.69 per nm².", "search": "The learned potential PET-MAD with D3 and another learned potential proposed poses from 240 starts and 48 further moves. DFT took a few steps in 13 trials, and went on to relax 5. The search was for the whole molecule, and didn't look for its reactions, whose products may lie much lower. Starts were put in contact, so a barrier may lie between the gas and a structure here.", "known_errors": "Against 14 measured energies of small molecules on hydroxylated silica, r²SCAN+rVV10 failed our check. It missed them by 0.51 eV on average (95% of their mean), mostly binding too strongly, and changes between like cases by 0.30 eV (326%). The other methods' errors in the energies were 83% in rev-vdW-DF2, 78% in RPBE-D3, 101% in HSE06-D3 and 93% in ωB97M-V. All but one of those cases set a powder against the best site of a small patch of glass, which has deep hollows and strained Si. They leave out additions across a Si–O bond, by a rule made after the first results. On quartz, the one crystal, r²SCAN+rVV10's error was 5%. None of those adsorbates had Al. In 76 adsorptions of molecules on silicon and, less often, its oxide and nitride, mostly weak ones, the mean differences from our values corrected to CCSD(T) were 8% (0.05 eV) for r²SCAN+rVV10, 10% for rev-vdW-DF2, 12% for ωB97M-V, 15% for RPBE-D3 and 17% for HSE06-D3. In 70 random cases, two searches that were at least as thorough as this one differed by over 0.05 eV in five (by up to 1.2 eV, or about 50%), and in a sixth only one of them found a minimum with the molecule whole. So a lower structure is missed in a few per cent or more. In 25 cases, 1.3 to 2 times the area moved the energy by 0.02 eV on average (1%), and 0.19 at most. In 27 cases on nine crystalline faces, a slab half as thick again moved it by 0.01 eV on average (1%) and 0.08 at most, but on rutile TiO₂(110) the thickness moved it by up to 0.3 eV (12%). ", "notes": ["This is one patch of 1.5 nm² of one glass, whose sites differ from each other and from other patches'. It has strained small rings, and hollows about 5 Å deep.", "The energies count from a single molecule, but its vapour can be largely dimers or larger clusters, from which it would bind less strongly.", "The energies here count from a higher, metastable form."], "adsorption_energy_eV": {"r²SCAN+rVV10": -1.24, "rev-vdW-DF2": -1.0, "RPBE-D3": -0.93, "HSE06-D3": -1.23, "ωB97M-V": -1.28}, "agreement": "The 5 functionals agree on the sign. They span 0.35 eV, or 28% of r²SCAN+rVV10's value.", "lower_product_from_another_start": {"about": "So in r²SCAN+rVV10 the whole adsorbate is at best metastable. The barrier to this wasn't calculated and may be high, and other products may lie lower.", "binding": "It is split into C4H10Al (bonded to the surface's O) and C2H5 (bonded to the surface's Si). Within the adsorbate 1 Al–C bond opened. Within the slab 1 Si–O bond opened.", "energy_from_the_same_zero_eV": {"r²SCAN+rVV10": -1.88, "rev-vdW-DF2": -1.67, "RPBE-D3": -1.65, "HSE06-D3": -1.93, "ωB97M-V": -1.92}}, "log10_of_the_desorption_rate_per_s": {"about": "Only an estimate, which takes the binding energy for the barrier. Its prefactor of 1e16 per second is assumed, and could be off by two or three powers of ten. Each 0.1 eV of error in the energy is about another, and r²SCAN+rVV10 mostly binds too strongly, so the true rate is probably higher, and may lie outside the range. A reaction may come first.", "150 °C": {"r²SCAN+rVV10": 1, "range_over_the_functionals": [1, 5]}, "300 °C": {"r²SCAN+rVV10": 5, "range_over_the_functionals": [5, 8]}}, "in_r²SCAN+rVV10": {"geometry": {"about": "A bond here is a distance within 0.4 Å of the sum of two covalent radii, or 0.3 Å with H.", "binding": "Its Al is bonded to 1 O of the surface.", "bonds_to_the_surface": {"adsorbate Al (which had bonds to 3 C) to surface O (which had bonds to 1 H and 1 Si)": {"ang": [2.0], "bond_index_ICOBI": [0.34]}}, "height_of_its_lowest_C_over_the_outermost_O_ang": 0.56, "its_most_changed_bonds_free_and_adsorbed_ang": {"Al–C": [[1.963, 1.994], [1.963, 1.982], [1.963, 1.976]]}, "angles_free_and_adsorbed_deg": {"at its bonded Al": [[119.9, 120.0, 120.1], [116.1, 116.1, 116.3]]}, "largest_move_in_the_slab_but_for_H_ang": {"O": 1.95}, "shortest_distance_to_its_periodic_images_ang": 5.53}, "parts_of_the_energy_eV": {"straining_the_slab": 0.23, "straining_the_adsorbate": 0.28, "between_its_periodic_images_without_the_slab": 0.0, "joining_the_two_in_those_shapes": -1.75}, "rVV10's_term_within_the_whole_eV": -0.49, "bader_charges_e": {"net_on_the_adsorbate's_atoms": 0.06, "at_its_closest_bonds_before_and_after": {"adsorbate Al (which had bonds to 3 C)": [2.32, 2.4], "surface O (which had bonds to 1 H and 1 Si)": [-1.45, -1.53]}}, "dipole_of_the_free_adsorbate_debye": 0.01, "shift_of_the_vacuum_level_on_adsorption_eV": 0.03, "structure": {"about": "In Å, from the slab's nearest atom, with z along the outward normal.", "cell_ang": [[12.048, 0.0, 0.0], [-0.184, 12.041, 0.0], [0.0, 0.0, 32.0]], "adsorbate": ["Al 0.44 3.53 0.85", "C 0.89 6.00 2.42", "C -0.20 5.01 1.99", "H 0.51 6.80 3.07", "H 1.69 5.49 2.97", "H 1.36 6.49 1.56", "H -1.03 5.56 1.53", "H -0.65 4.56 2.88", "C 2.88 2.25 1.88", "C 2.41 3.25 0.81", "H 2.46 1.26 1.70", "H 3.97 2.15 1.91", "H 2.56 2.55 2.88", "H 2.91 4.22 0.99", "H 2.77 2.93 -0.17", "C -2.08 1.99 1.46", "C -0.68 1.89 0.82", "H -2.00 2.22 2.52", "H -2.67 2.78 1.00", "H -2.65 1.06 1.37", "H -0.78 1.58 -0.23", "H -0.11 1.11 1.35"], "nearest_atoms_of_the_slab": ["H 0.00 0.00 0.00", "O 0.18 4.20 -1.03", "H 3.79 6.26 0.69", "H 0.92 4.06 -1.63", "O 0.50 -0.78 -0.30", "O 2.74 0.49 -1.05", "O -2.41 4.49 -0.97", "O 1.55 6.79 -1.13", "O -0.98 6.64 -1.01", "O 5.18 1.52 -0.50", "O 0.14 8.63 0.25", "O 3.36 4.99 -2.04", "O -4.68 3.23 -1.03", "O 4.02 6.73 -0.12", "Si -1.08 5.15 -1.55", "Si 0.22 7.74 -1.07", "O -0.54 1.67 -3.38", "Si 4.33 0.23 -1.04", "Si -3.60 4.01 -1.95", "Si 3.11 6.50 -1.43", "H 5.07 -0.93 0.75", "O 5.30 3.09 -2.54", "Si 1.66 -0.68 -1.43", "H 0.12 9.60 0.18", "Si 4.44 4.34 -3.09", "O 4.68 -1.07 -0.11", "O 1.03 -0.38 -2.89", "Si 6.23 2.21 -1.55"]}}, "orbital_levels_from_the_vacuum_eV": {"about": "A thin slab's edges differ from a thick crystal's, and may be those of either face. An empty level within 1.2 eV of the vacuum is left out.", "r²SCAN+rVV10": {"clean_slab_over_the_whole_zone": {"highest_filled": -8.15, "lowest_empty": -1.94}, "free_adsorbate": {"highest_filled": -5.91}, "with_the_adsorbate_on_the_mesh": {"highest_filled": -5.62, "lowest_empty": -1.93, "shares_of_those_on_the_adsorbate": [0.98, 0.04]}}, "HSE06": {"clean_slab_over_the_whole_zone": {"highest_filled": -9.09, "lowest_empty": -1.75}, "free_adsorbate": {"highest_filled": -6.54}, "with_the_adsorbate_on_the_mesh": {"highest_filled": -6.22, "lowest_empty": -1.72, "shares_of_those_on_the_adsorbate": [0.98, 0.04]}}}, "runs_below": "They are those on the slab with its adsorbate, and any that ran out of memory. The references' had like inputs, and are left out with their warnings. The first steps were stopped after six on purpose, which the DFT code can call a failure.", "run_times": ["relaxations with a learned potential, and not DFT (123 atoms): 61 s on one shared H100.", "search for poses with the learned potential PET-MAD-S 1.6.0 and D3 (123 atoms): 2,081 s on 16 vCPUs (AMD EPYC).", "r²SCAN+rVV10 first steps from several poses in the DFT code, 4 runs (123 atoms): 271 to 582 s each on 8 vCPUs (AMD EPYC, Intel Xeon).", "r²SCAN+rVV10 relaxation, 5 runs (123 atoms): 245 to 701 s each on 8 vCPUs (AMD EPYC, Intel Xeon).", "r²SCAN+rVV10 single point, 2 runs (123 atoms): 189 to 219 s each on 8 vCPUs (AMD EPYC).", "run in the DFT code that needed more memory: 133 s on 8 vCPUs (AMD EPYC).", "r²SCAN+rVV10 single point (123 atoms): 99 s on 16 vCPUs (AMD EPYC).", "rev-vdW-DF2 and RPBE single points, 2 runs (123 atoms): 65 to 72 s each on 8 vCPUs (AMD EPYC).", "HSE06 single point, 2 runs (123 atoms): 17 to 21 s each on one H200.", "ωB97M-V single point, 2 runs (123 atoms): 18 s each on one H200."]}